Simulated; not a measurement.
{"formula": "SnF3", "space_group": "Fm-3m", "property": "Bader charges", "method": {"name": "r²SCAN, with Bader's analysis of the density", "program": "our DFT code", "known_error": "In our tests on over 100 crystals, our DFT code's and VASP's mean charges of an element differed by 0.01 e in the median, and by about 0.3 e at most, in perchlorates, where our DFT code's match a calculation with all the electrons."}, "notes": ["Sites are numbered by element in the order of the structure's list, and are given only where an element's atoms differ by 0.05 e or more.", "A Bader charge is not an oxidation state: in a salt it's usually smaller, and in an alloy it also counts how the atoms share the space.", "Our own script averages the atoms' charges, and gives any maximum of the density on a bond between two like atoms of a non-metal or metalloid to those atoms.", "The values leave out spin–orbit coupling.", "The remaining notes are on the crystal's structure and ground state.", "A real form can lie above another if it is made at high pressure or temperature. DFT can also misrank two forms, as r²SCAN puts rutile above anatase, and hcp Co above bcc.", "The gap of a halide in r²SCAN is typically 25 to 35% too narrow, by our tests."], "caution": "The crystal's structure or ground state is in some doubt; see the notes after the results.", "structure": {"cell": {"a": 8.703}, "sites": [["Sn", "4a", 0, 0, 0], ["Sn", "4b", 0.5, 0.5, 0.5], ["F", "24e", 0.2273, 0, 0]], "relaxed_in": "r²SCAN", "starting_structure": "a calculated one from the Materials Project"}, "values": {"mean_charges_e": {"Sn": 2.31, "F": -0.77}, "charges_of_unlike_sites_e": {"Sn1": 2.84, "Sn2": 1.79}, "mean_basin_volumes_Å3": {"Sn": 14.8, "F": 17.4}}, "ground_state": {"method": "r²SCAN", "program": "our DFT code", "energy_above_hull_meV_per_atom": 36, "magnetic_order": "none"}, "notes_on_the_results": {"notes": ["The basins leave out 19% of the cell, where the density is under 0.001 electrons per bohr³.", "The remaining notes are on the crystal's structure and ground state.", "The crystal lies 36 meV per atom above another structure of this formula, one built by analogy with a form of SnGeF₆, in space group C2/c."]}, "run_times": {"this_property": ["Our DFT code, r²SCAN single point with Bader charges (8 atoms, 6×6×6 k-mesh): 7 s on 4 vCPUs (Intel Xeon)."]}}